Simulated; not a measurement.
{"formula": "Ag2SiTe3", "space_group": "Cmc2_1", "property": "electronic permittivity and Born charges", "method": {"name": "HSE06 perturbation theory, with the ions held, on the structure from r²SCAN+rVV10", "program": "dft", "known_error": "In our tests of HSE06 on 19 crystals without moments, the electronic permittivity was typically 2% from the measured one, and at worst 35% too low."}, "notes": ["The indices and the reflectance, at normal incidence, hold well below the gap and above the vibrations, and the polarisability is by Clausius and Mossotti's relation. A single permittivity is a mean over directions, and the single index and the reflectance follow from the mean electronic permittivity. The principal indices are listed lowest first, and the birefringence is their spread.", "Tensors have x along a and y in the plane of a and b, and a Born tensor is that of the atom at its site's listed position, with a row for each direction of the field. An element's sites are numbered in the structure's order.", "The structure's stability wasn't tested in HSE06.", "The values leave out spin–orbit coupling.", "The remaining notes are on the crystal's structure and ground state.", "r²SCAN+rVV10 puts Cu's and Ag's filled d levels too high, so such a compound's gap is typically 0.6 to 1.1 eV too narrow, and can close."], "caution": "Some of these results are doubtful; see the notes after them.", "values": {"electronic_permittivity": 8.87, "refractive_index": 2.98, "principal_refractive_indices": [2.905, 2.931, 3.098], "birefringence": 0.193, "reflectance_below_the_gap": 0.247, "electronic_polarisability_Å3_per_formula_unit": 31.0, "electronic_permittivity_tensor": [[8.59, 0, 0], [0, 8.44, 0], [0, 0, 9.6]], "born_charges_e": [{"site": "Ag", "mean": 1.04, "tensor": [[1.03, 0.07, -0.1], [0.14, 1.04, 0.05], [-0.12, 0.09, 1.06]]}, {"site": "Si", "mean": 2.51, "tensor": [[2.49, 0, 0], [0, 2.32, 0.65], [0, -0.32, 2.73]]}, {"site": "Te1", "mean": -1.49, "tensor": [[-0.74, 0, 0], [0, -1.66, -0.82], [0, -0.8, -2.07]]}, {"site": "Te2", "mean": -1.56, "tensor": [[-1.91, 0.33, 0.26], [0.44, -1.37, -0.21], [0.15, -0.05, -1.39]]}]}, "structure": {"cell": {"a": 13.09, "b": 7.636, "c": 7.179}, "sites": [["Ag", "8b", 0.159, 0.1581, 0], ["Si", "4a", 0, 0.3399, 0.472], ["Te", "4a", 0, 0.3473, 0.8393], ["Te", "8b", 0.1593, 0.186, 0.3817]], "relaxed_in": "r²SCAN+rVV10", "starting_structure": "a calculated one from the Alexandria database"}, "ground_state": {"method": "r²SCAN+rVV10", "program": "dft", "energy_above_hull_meV_per_atom": 22, "magnetic_order": "none"}, "notes_on_the_results": {"notes": ["The DFT code puts the error of ε∞ from its k-points at 0.33, or 3.7% of its mean, which is within the 5% that we allow.", "Where the gap without exact exchange is narrow or closed, as it is here, HSE06's electronic permittivity can be far off.", "The remaining notes are on the crystal's structure and ground state.", "Another structure of this formula, one built by analogy with a form of Ag₂SiS₃, in space group P2_1/c, lies 7 meV per atom below the crystal."]}, "run_times": {"this_property": ["HSE06 single point (12 atoms, 3×3×3 k-mesh): 34 s on 16 vCPUs (AMD EPYC).", "HSE06 DFPT permittivity and Born charges with their ground state (12 atoms, 3×3×3 k-mesh, 8×8×8 k-mesh for the field's response in a reduced basis, 2×2×2 k-mesh for the exact exchange in that response): 36 min on 32 vCPUs (AMD EPYC).", "Together these used 20 vCPU-hours."]}}